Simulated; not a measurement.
{"formula": "NdVO4", "space_group": "I4_1/amd", "property": "the gap in a hybrid made for molecules, with unscreened exchange at long range", "method": {"name": "a long-range corrected hybrid, starting from the crystal as relaxed in r²SCAN", "program": "dft", "settings": {"hybrid": "LC-wPBE"}, "run_in": "LC-ωPBE", "as_run": ["The DFT code calculated the crystal as relaxed in r²SCAN, with no atom moved, in LC-ωPBE, which has no exact exchange at short range and 100% at long range, on PBE."], "in_general": "CAM-B3LYP (Yanai et al., 2004) and LC-ωPBE (Vydrov and Scuseria, 2006) lack a crystal's screening. Spin–orbit coupling and zero-point motion are left out. Allowing for those, in our tests CAM-B3LYP's gaps were 1 to 3 eV too wide in semiconductors and main-group oxides, and LC-ωPBE's 4 to 5, reaching 5 and 7 with partly filled d shells. CAM-B3LYP was within about 1 eV in alkali halides and alkaline-earth fluorides. The DFT code gives the levels and the moments. Our own scripts find the band edges, taking levels between the k-mesh's points from a like hybrid of shorter range.", "caveats": ["The 4f electrons of Nd are held in the core, so these bands lack their levels, some of which may really lie inside a gap.", "Our PAW files hold the 4f electrons of Nd in the core, as those of a trivalent ion, so its 4f moments and levels are left out unless a method treats that shell by name."]}, "notes": ["The DFT code calculated the crystal as relaxed in r²SCAN, with no atom moved, in LC-ωPBE, which has no exact exchange at short range and 100% at long range, on PBE.", "The 4f electrons of Nd are held in the core, so these bands lack their levels, some of which may really lie inside a gap."], "values": {"band_gap_by_LC-ωPBE_in_eV": 9.99}, "structure": {"origin_choice": 2, "cell": {"a": 7.362, "c": 6.437}, "sites": [["Nd", "4a", 0, 0.75, 0.125], ["V", "4b", 0, 0.25, 0.375], ["O", "16h", 0, 0.0708, 0.2062]], "relaxed_in": "r²SCAN", "starting_structure": "a measured one from the Crystallography Open Database"}, "notes_on_the_results": {"notes": ["Band gap (LC-ωPBE): 9.99 eV, direct, at Γ. r²SCAN's own gap is 3.38 eV, and direct."]}, "run_times": {"this_calculation": ["LC-ωPBE single point (12 atoms, 3×3×3 k-mesh): 8 s on 16 vCPUs (AMD EPYC).", "The DFT code, double-range-separated hybrid single point with band energies (12 atoms, 3×3×3 k-mesh, bands at 5 k-points): 29 s on 16 vCPUs (AMD EPYC).", "Together these used 9.9 vCPU-minutes."]}}